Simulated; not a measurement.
{"what": "the As 3d XPS line, atom by atom", "series": ["the As 3d line in this stack, by the atom's bonds and depth, with typical atoms of the commonest and the most unlike bondings", "the As 3d line of As in each bonding at an interface, from that of the GaAs there, by the stack"], "stack": "HfO₂ on GaAs(110)", "model": "The clean cell has 217 atoms and is 11.3 × 12.0 Å in the plane. It repeats 16 Å of GaAs and 11 Å of amorphous HfO₂, with no vacuum. The cell is a periodic stack of 16 Å of GaAs(110), at its own r²SCAN lattice in the plane, and 11 Å of amorphous HfO₂, of about 9.7 g/cm³. The channel's two faces have 10 As–Hf, 10 Ga–O, 2 Ga–H and 2 As–H bonds. The film has just enough oxygen to close every shell. The learned potentials NEP89 and PET-MAD melted the film and cooled it over about 160 ps, with restraints that kept the faces' chosen bonds, the layers and a small dipole, and kept it from crystallising. It was chosen from several such quenches for a clean gap and a weak field in the channel, in r²SCAN. r²SCAN made and undid 12 defects in it, to let it settle, and relaxed its atoms and its period. A real interface has many local structures, and this is only one model. Its faces' As was allowed to bond to the film's metal but not to O, which sets a large dipole. One As atom there is threefold. In HSE06 the film's bands, and probably its defects' levels with them, lie 1.1 eV lower against the channel than on a cation-terminated (001) face, and the barrier for electrons is 1.0 eV in place of 2.1.", "method": "XPS binding energies by ΔSCF in VASP 6.6.1, with plane waves to 420 eV and PAW potentials, in the screened hybrid HSE06, the meta-GGA r²SCAN and the GGA PBEsol, each self-consistent. A binding energy is the total energy with one core electron taken from one atom, less the ground state's, with the atoms held. The valence electrons relax about the hole. The hole is spherical and has no spin, and the other core electrons are frozen, so there are no multiplets, spin–orbit splittings, satellites or widths. The structures were relaxed beforehand in our DFT code's HSE06. The runs have the one k-point (¼, ¼, ¼). The electron leaves the cell, and the hole's periodic images are removed by this study's own solution of Komsa and Pasquarello's model, with the layers' calculated optical permittivities. That leaves a lone hole at its nearest interface, with the thick layer on each side going on for ever, and with any layer of under 8.5 Å between them as it is. No layer has free carriers. The PAW files are As_GW, Ga_d, H, Hf_sv_GW and O. VASP's warning from BRMIX comes once, as a charged cell's run starts from neutral atoms' densities, and is harmless there. Where mixing didn't settle, a run went on by direct minimisation, and any error from FEXCP is that first try's.", "known_errors": "Against measurements, this study's HSE06 values (r²SCAN's at metals) were off on average by 0.32 eV (28.4%) in 55 shifts of atoms at interfaces or defects (with the right sign in 50 of the 51 of 0.3 eV or more), 0.33 eV (12.1%) in 16 shifts between layers (with the right sign in 16 of the 16 of 0.3 eV or more) and 0.42 eV (42% of a typical shift of 1 eV) in 38 lines counted from another element's or from a metal's Fermi level. Our marks are 25% with nine right signs in ten for each of the first two groups, and 0.5 eV for the third. By those, the first misses. Without GeO₂'s values, whose miss led us to change Ge's PAW file, the first group was 0.29 eV (26.6%) off, and the first misses. 49 more measured values have no calculated one. A measured peak's assignment to a bonding is itself often inferred, and some were measured on another shell, as Ga's and Ge's 3d. Of the shifts in the first two groups, As's 2 were 0.53 eV (54%) off. As a test of the frozen core, HSE06's shifts between gas molecules were set against all-electron ΔSCF in PySCF: As 3d was, in one shift, 0.16 eV (4%) too large. In r²SCAN, a cell of twice the area moved six shifts in three clean stacks by up to 0.04 eV (4% of a shift of 1 eV), and a 4 × 4 mesh of k-points by up to 0.01. A shift between two layers includes this model's interface dipole. Its error can only be judged from the band offsets, which have the functional's own error too. In our DFT code's HSE06 its barrier for holes from GaAs into amorphous HfO₂, as a mean over its interfaces, is 0.92 eV (38%) over the median of 3 laboratories' measurements, which span 0.8 eV.", "conventions": "A shift is positive where the binding energy is higher, and counts from a layer's mean line in the clean stack: As 3d from that of the GaAs. A mean line is that of the layer's regular inner atoms, with their mean initial state and the mean screening of up to three of them. A shift's initial-state part is that of the core's Kohn–Sham level in the ground state, and its final-state part is the rest, which comes from how the hole is screened. Each binding energy is calculated as a difference from the same line in a gas. A shift uses no measured value. The valence edge of GaAs is its bulk's, at the layer's middle in the clean stack, in each functional's own bands, and a crystal's includes spin–orbit coupling. Its distance from this cell's last filled level is our DFT code's, with r²SCAN's for PBEsol. A measurement from the Fermi level is higher by that level's height over the edge. An IAO charge is an atom's charge in our DFT code's intrinsic atomic orbitals, in HSE06, without the hole. Atoms keep their numbers in the clean stack. A depth counts from the plane that divides two layers, which an interface's own atoms can lie on either side of. Interface 1 is the upper (110) face of GaAs under HfO₂. Interface 2 is the lower (110) face of GaAs under HfO₂.", "mean_lines": [{"line": "As 3d", "layer": "GaAs", "inner_atoms": 31, "of_which_a_hole_counts_in_the_mean": 1, "shift_eV": "the zero", "As 3d binding energy from the valence edge of GaAs, less that of gaseous AsH₃ from the vacuum, eV": {"HSE06": -8.38, "r²SCAN": -8.25, "PBEsol": -7.93}, "standard_deviation_of_their_initial_state_shifts_in_PBEsol_eV": 0.05, "slope_of_the_layer's_initial_state_shifts_along_z_in_PBEsol_eV_per_nm": -0.11, "part of the line that is screening by the other layers, in the continuum model, eV": 0.02}], "atoms_with_a_hole": [{"atom": "As93", "place": "1.3 Å into the GaAs from interface 1", "bonds_angstrom": {"H101": 1.514, "Ga88": 2.44, "Ga82": 2.474, "Ga85": 2.525}, "iao_charge": -0.06, "As 3d shift, eV": {"HSE06": 0.64, "r²SCAN": 0.64, "PBEsol": 0.54}, "parts_of_PBEsol's_shift_eV": {"initial_state": 0.29, "final_state": 0.25}}, {"atom": "As86", "place": "0.7 Å into the GaAs from interface 1", "bonds_angstrom": {"Ga91": 2.469, "Ga96": 2.478, "Ga75": 2.484, "Hf199": 3.284}, "iao_charge": -0.31, "As 3d shift, eV": {"HSE06": -0.41, "r²SCAN": -0.41, "PBEsol": -0.36}, "parts_of_PBEsol's_shift_eV": {"initial_state": -0.39, "final_state": 0.03}}, {"atom": "As9", "place": "0.6 Å into the GaAs from interface 2", "bonds_angstrom": {"Ga8": 2.453, "Ga10": 2.458, "Ga19": 2.508}, "bond_angles_degrees": [99, 100, 108], "iao_charge": -0.23, "As 3d shift, eV": {"HSE06": -0.23, "r²SCAN": -0.22, "PBEsol": -0.21}, "parts_of_PBEsol's_shift_eV": {"initial_state": -0.21, "final_state": 0.0}}, {"atom": "As6", "place": "1.3 Å into the GaAs from interface 2", "bonds_angstrom": {"Ga15": 2.416, "Ga5": 2.451, "Ga4": 2.49, "Hf177": 2.851, "Hf152": 2.851}, "iao_charge": -0.39, "As 3d shift, eV": {"HSE06": -0.08, "r²SCAN": -0.12, "PBEsol": -0.11}, "parts_of_PBEsol's_shift_eV": {"initial_state": -0.27, "final_state": 0.16}}, {"atom": "As20", "place": "2.8 Å into the GaAs from interface 2", "bonds_angstrom": {"Ga18": 2.439, "Ga34": 2.478, "Ga13": 2.491, "Ga8": 2.631}, "iao_charge": -0.12, "As 3d shift, eV": {"HSE06": 0.01, "r²SCAN": 0.01, "PBEsol": 0.0}, "parts_of_PBEsol's_shift_eV": {"initial_state": 0.04, "final_state": -0.04}}, {"atom": "As38", "place": "7.0 Å into the GaAs from interface 2", "bonds_angstrom": {"Ga27": 2.454, "Ga43": 2.455, "Ga48": 2.456, "Ga53": 2.459}, "iao_charge": -0.08, "As 3d shift, eV": {"HSE06": 0.02, "r²SCAN": 0.02, "PBEsol": 0.02}, "parts_of_PBEsol's_shift_eV": {"initial_state": 0.02, "final_state": 0.0}}], "agreement_of_the_functionals_on_those_shifts": {"margin": 0.1, "all methods": {"on_each_atom's_sign": {"agree": 3, "disagree": 0, "too_close_to_tell": 3}, "on_each_pair's_order": {"agree": 11, "disagree": 0, "too_close_to_tell": 4}}, "r²SCAN against HSE06": {"on_each_atom's_sign": {"agree": 3, "disagree": 0, "too_close_to_tell": 3}, "on_each_pair's_order": {"agree": 11, "disagree": 0, "too_close_to_tell": 4}, "mean_difference": -0.005, "mean_absolute_difference_as_percent_of_the_mean_size": 3.6, "mean_absolute_difference_in_changes_between_atoms_as_percent_of_their_mean_size": 4.1}, "PBEsol against HSE06": {"on_each_atom's_sign": {"agree": 3, "disagree": 0, "too_close_to_tell": 3}, "on_each_pair's_order": {"agree": 11, "disagree": 0, "too_close_to_tell": 4}, "mean_difference": -0.0117, "mean_absolute_difference_as_percent_of_the_mean_size": 15.1, "mean_absolute_difference_in_changes_between_atoms_as_percent_of_their_mean_size": 14.9}}, "PBEsol's initial-state shifts of all the As atoms, with no hole": [{"layer": "GaAs", "bonded_to": "three Ga", "atoms": 1, "mean_eV": -0.21}, {"layer": "GaAs", "bonded_to": "four Ga", "atoms": 36, "mean_eV": 0.01, "range_eV": [-0.15, 0.13]}, {"layer": "GaAs", "bonded_to": "three Ga and one H", "atoms": 2, "mean_eV": 0.22, "range_eV": [0.15, 0.29]}, {"layer": "GaAs", "bonded_to": "three Ga and one Hf", "atoms": 8, "mean_eV": -0.33, "range_eV": [-0.58, -0.1]}, {"layer": "GaAs", "bonded_to": "three Ga and two Hf", "atoms": 1, "mean_eV": -0.27}], "median minutes for one hole on 32 CPUs, with each functional starting from the last one's orbitals": {"PBEsol": 8.8, "r²SCAN": 9.9, "HSE06": 57.3}, "run_times": ["single points of the ground state in VASP, in PBEsol, then r²SCAN, then HSE06 (217 atoms): 3,605 s on 32 vCPUs (AMD EPYC).", "single points with a core hole in VASP, in PBEsol, then r²SCAN, then HSE06, 6 runs (217 atoms): 3,525 to 5,709 s each on 32 vCPUs (AMD EPYC, Intel Xeon)."]}